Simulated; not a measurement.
{"formula": "CePtAl5", "space_group": "P4/mmm", "property": "magnetic ground state among collinear orders", "method": {"name": "r²SCAN", "program": "dft", "known_error": "On compounds of Ce, Yb and the actinides in our tests, it told rightly whether a magnet has a net moment or is an antiferromagnet in 29 of 41, and gave moments to 30 of 43 that have no magnetic order. Its competing phases and elements may have used any of our builds. Put on one zero, their energies agreed within 0.13 meV per atom in nine of ten, but about one magnetic run in fifty ended in another state."}, "notes": ["The moments are spins alone, and a site's is that within a sphere whose radius is about 0.4 of its atom's shortest bond.", "The values with spin–orbit coupling rest on a further run, with no atom moved and the spins started along c. All the others leave it out. A small change in Ce's spin doesn't show that the coupling matters little.", "r²SCAN leaves the 4f electron of trivalent Ce at the Fermi level, which can make an insulator a metal. A partly filled 4f shell has several states in r²SCAN, and a calculation can end in one that is up to 0.1 eV per atom above the lowest.", "r²SCAN can give a metal moments that are too large, or that the real one lacks, and can choose the wrong order.", "The moment on Ce is the spin alone, without the orbital moment, which opposes the spin and is usually larger."], "caution": "Some of these results are doubtful; see the notes after them.", "values": {"magnetic_order": "antiferromagnetic", "kind_of_order_is_decided_in_this_method": true, "net_moment_μB_per_formula_unit": 0.0, "site_moments_μB": {"Ce": [0.66, -0.66]}, "with_spin_orbit": {"sizes_of_spin_moments_μB": {"Ce": 0.61}}, "without_it_on_the_same_k_points": {"sizes_of_spin_moments_μB": {"Ce": 0.66}}, "list_of_orders": [{"order": "the ground state's order (spins opposed in all of the Ce–Ce pairs at 4.34 Å and all at 6.95 Å)", "energy_meV_per_magnetic_atom": -23}, {"order": "spins opposed in all of the Ce–Ce pairs at 4.34 Å and none at 6.95 Å", "energy_meV_per_magnetic_atom": -21}, {"order": "spins opposed in half of the Ce–Ce pairs at 4.34 Å and all at 6.95 Å", "energy_meV_per_magnetic_atom": -12.5}, {"order": "spins opposed in half of the Ce–Ce pairs at 4.34 Å and none at 6.95 Å (0.5 μB on Ce)", "energy_meV_per_magnetic_atom": -10.3}, {"order": "parallel spins (0.4 μB on Ce)", "energy_meV_per_magnetic_atom": 0}]}, "structure": {"cell": {"a": 4.344, "c": 6.954}, "sites": [["Ce", "1a", 0, 0, 0], ["Pt", "1b", 0, 0, 0.5], ["Al", "1c", 0.5, 0.5, 0], ["Al", "4i", 0, 0.5, 0.3016]], "relaxed_in": "r²SCAN", "starting_structure": "a calculated one from the Alexandria database"}, "ground_state": {"method": "r²SCAN", "program": "dft", "energy_above_hull_meV_per_atom": 47}, "notes_on_the_results": {"notes": ["By their coarse meshes of k-points, the list's energies can be several meV off.", "Spins are opposed in all of the Ce–Ce pairs at 4.34 Å and in none at 6.14 Å. The spins form alternating (111) layers, 2.8 Å apart.", "This is the lowest state found from seven collinear starts. The list's distances and energies, per Ce, are from rougher runs with fewer k-points, on the structure relaxed from parallel spins. With the two compared states relaxed and with the full k-points, this state lies 24 meV per Ce below parallel spins. The list leaves out the state without moments, which lies at +1.1."]}}